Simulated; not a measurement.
{"formula": "MoMnCo6", "space_group": "Pmm2", "property": "magnetocrystalline anisotropy and orbital moments", "method": {"name": "r²SCAN with spin–orbit coupling, in the projected form, by second variation, summed by tetrahedra, without the spins' canting", "program": "dft", "known_error": "On 20 ferromagnetic metals in our tests, given their measured structures and orders, it had the measured easy direction for 16 and the anisotropy constant within a factor of two for 10, but another order can reverse its sign. r²SCAN has no unique form for spins that can tilt. On 60 random magnets with small cells, in the DFT code but with smearing, older PAW data and coarser k-meshes, the spin–orbit part in its multicollinear form, which we trust less, differed from the projected form's by a median of 21%, and had the other sign for 6."}, "notes": ["The anisotropy is for 0 K, and includes the dipolar energy. We haven't tested the orbital moments against measurements.", "The remaining notes are on the crystal's structure and ground state.", "r²SCAN puts the magnetic metals Cr, Fe and Co too low in energy beside many of their compounds, so one that has been made can seem unstable, most of all where that element is among its competing phases.", "r²SCAN can give a metal moments that are too large, or that the real one lacks, and can choose the wrong order."], "caution": "The crystal's structure or ground state is in some doubt; see the notes after the results.", "values": {"anisotropy_constant_MJ_per_m3": 0.082, "anisotropy_energy_meV_per_magnetic_atom": 0.0068, "easy_axis": "b", "hard_axis": "c", "direction_is_clear_of_the_k_point_error": false, "orbital_moments_μB": {"spins along b": {"Mo": -0.005, "Mn": 0.022, "Co1": 0.051, "Co2": 0.066, "Co3": 0.08, "Co4": 0.072}, "spins along a": {"Mo": -0.007, "Mn": 0.018, "Co1": 0.063, "Co2": 0.085, "Co3": 0.072, "Co4": 0.077}}}, "structure": {"cell": {"a": 4.106, "b": 5.024, "c": 4.477}, "sites": [["Mo", "1a", 0, 0, 0], ["Mn", "1d", 0.5, 0.5, 0.2787], ["Co", "1b", 0, 0.5, 0.9731], ["Co", "1c", 0.5, 0, 0.3362], ["Co", "2g", 0, 0.2557, 0.4965], ["Co", "2h", 0.5, 0.2485, 0.7938]], "relaxed_in": "r²SCAN", "starting_structure": "a calculated one from the Alexandria database"}, "ground_state": {"method": "r²SCAN", "program": "dft", "energy_above_hull_meV_per_atom": 185, "magnetic_order": "antiferromagnetic", "kind_of_order_is_decided_in_this_method": false}, "notes_on_the_results": {"notes": ["In the calculated order, spins are parallel out to 2.50 Å, and opposed in all of the Co2–Mn pairs at 2.53 Å and in none of the Co2–Co3 pairs at 2.53 Å. An element's sites are numbered as they come in the structure. The real crystal's pattern can be another.", "Spin–orbit coupling is added to the collinear state by second variation. In r²SCAN the spin moments within atomic spheres are Mn ±3.33, Co1 ±1.38, Co2 ±1.61, Co3 ±1.64, Co4 ±1.71 μB. The magnetic atoms are taken to be those of Mn, Co1, Co2, Co3 and Co4.", "The easiest direction comes out as b. Spins along a cost 0.0068 meV per magnetic atom more, and along c, the hardest, 0.0493. The barrier between the first two is K = 0.082 MJ/m³, to within about 0.123 from the k-points and how they are summed. K is too near its error, so which direction is easier isn't settled.", "In meV per magnetic atom, the energy along a less that along b is made of +0.042 from spin–orbit coupling in second variation with smearing, −0.020 from removing the smearing and −0.015 from the dipolar fields between the atoms (without a sample's shape). Half the change in each element's spin–orbit energy is Mo +0.019, Mn +0.014, Co +0.009. That splits what two elements cause together equally between them, and would add up to the first part if second order were exact.", "Orbital moments are means over a site's atoms, projected on orthogonalised (Löwdin) atomic orbitals, in second variation, and positive where parallel to the atom's spin.", "The dipolar part is summed over the spin density of the run without spin–orbit coupling. It leaves out each atom's field on itself, taking an atom to be all the points that lie nearest to it. With touching spheres as the atoms, it would be −0.0145 meV per magnetic atom, in place of −0.0150.", "In its projected form, r²SCAN sees the spin density only along the direction that is being tested, so a tilt of the spins away from that direction has no exchange field. Symmetry lets the spins cant when they lie along some of these directions. The projected form leaves out the energy of that canting, which can exceed the whole anisotropy, and reverse its sign.", "The finest k-mesh has 5,832 points. The directions' energies are summed on it by tetrahedra, which have no smearing but converge more slowly with the k-mesh. The density, the spin and orbital moments and the elements' shares have a Gaussian smearing of 0.1 eV. The PAW data and the cutoff, of 561 eV, are the defaults of the DFT code.", "The remaining notes are on the crystal's structure and ground state.", "Against the structure on which the magnetic orders were first compared, the lowest one's relaxation strains the crystal by up to 2.5% and shifts atoms by up to 0.10 Å."]}, "run_times": {"this_property": ["r²SCAN single point (16 atoms, 216 k-points, spin-polarised): 58 s on 8 vCPUs (Intel Xeon).", "NumPy and SciPy, dipolar sum over the spin density: 8 s on 8 vCPUs (Intel Xeon).", "r²SCAN single point with force-theorem magnetic anisotropy, continued from the converged state, 2 runs (16 atoms, 216 k-points, spin-polarised): 20 min (1,728-point k-mesh for the non-self-consistent bands) and 44 min (5,832-point k-mesh for the non-self-consistent bands) on 8 vCPUs (Intel Xeon).", "Together these used 8.6 vCPU-hours."]}}